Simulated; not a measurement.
{"series": "Al(N(CH3)2)2(EtCp)* → Al(N(CH3)2)2* + (EtCp)* (EtCp is ethylcyclopentadienyl, C7H9), on the clean faces of conductors", "what_changes": "the face", "about": "These values are gathered from the members' own records, and the series may have further members that aren't given here. A pair of members is compared in the methods that have both. The methods disagree on it if two put it in opposite orders, each by more than any stated margin, and it's otherwise too close to tell if one is within that margin. Signs are counted likewise. A percentage is null where the mean size is within the margin. Agreement between methods doesn't show that they're right.", "quantities": [{"quantity": "the reaction's energy, in eV", "methods_and_checks": ["Plane-wave PAW DFT. rev-vdW-DF2 made the structures and vibrations, from starts that learned potentials proposed, and r²SCAN+rVV10, optB88-vdW and RPBE are single points on those structures. optB88-vdW is close kin to rev-vdW-DF2, so their agreement shows little, and RPBE has no dispersion, so it binds large fragments too weakly. A star marks what is adsorbed. Each fragment is alone in its cell on a clean face, where a film that grows is crowded and rough. Energies are electronic, with no zero-point energy unless they say so. Against 9 binding energies of H, O and small molecules on Ru, Rh and Ir, derived from measurements, the mean absolute error was 0.33 eV (29% of the mean size) in rev-vdW-DF2, 0.49 (43%) in r²SCAN+rVV10, 0.33 (29%) in optB88-vdW and 0.29 (25%) in RPBE. In rev-vdW-DF2, all of them were too strong. RPBE's error is mostly that of NH₃ and two alkanes, which it binds too weakly or not at all. In rev-vdW-DF2, 7 differences between them of over 0.2 eV (0.61 on average) were 25% off, and 100% had the right sign. So rev-vdW-DF2 missed our pass mark (0.2 eV and 25%, with differences under 50% off and 85% right in sign). Trends between faces are barely tested. No measured case had a halogen, a precursor or a large ligand, or was on Mo or a compound. In all 26 whole reactions that were checked against tabulated enthalpies (of metal halides, carbonyls and RuO₄), all four methods put the way from the gaseous precursor to the film too far uphill, by a mean 1.6 to 1.9 eV a molecule (47% to 57% of the mean size). Their spread doesn't show this error, and how it's shared among the steps is unknown."], "members": [{"member": "CoAl(110)", "note": "Al(N(CH3)2)2(EtCp)* has a ring that lies on the slab, and holds its Al by only one carbon, so it's well on the way to splitting.", "rev-vdW-DF2": -0.18, "r²SCAN+rVV10": 0.12, "optB88-vdW": -0.27, "RPBE": -0.62}, {"member": "IrAl(110)", "note": "Al(N(CH3)2)2(EtCp)* has a ring that lies on the slab, and holds its Al by only one carbon, so it's well on the way to splitting.", "rev-vdW-DF2": -0.61, "r²SCAN+rVV10": -0.39, "optB88-vdW": -0.76, "RPBE": -0.85}, {"member": "NiAl(100)", "note": "Al(N(CH3)2)2(EtCp)* has a ring that lies on the slab, and holds its Al by only one carbon, so it's well on the way to splitting.", "rev-vdW-DF2": -0.54, "r²SCAN+rVV10": -0.59, "optB88-vdW": -0.47, "RPBE": -0.92}, {"member": "NiAl(110)", "rev-vdW-DF2": -0.01, "r²SCAN+rVV10": -0.21, "optB88-vdW": 0.27, "RPBE": 0.03}, {"member": "Ni₂Al₃(10-11)", "note": "Al(N(CH3)2)2(EtCp)* has a ring that lies on the slab, and holds its Al by only one carbon, so it's well on the way to splitting.", "rev-vdW-DF2": -0.4, "r²SCAN+rVV10": -0.4, "optB88-vdW": -0.38, "RPBE": -0.57}, {"member": "RuAl(100)", "note": "Al(N(CH3)2)2(EtCp)* has a ring that lies on the slab, and holds its Al by only one carbon, so it's well on the way to splitting.", "rev-vdW-DF2": 0.21, "r²SCAN+rVV10": 0.28, "optB88-vdW": 0.24, "RPBE": -0.29}, {"member": "RuAl(110)", "note": "Al(N(CH3)2)2(EtCp)* has a ring that lies on the slab, and holds its Al by only one carbon, so it's well on the way to splitting.", "rev-vdW-DF2": 0.09, "r²SCAN+rVV10": 0.06, "optB88-vdW": 0.19, "RPBE": -0.18}], "agreement": {"margin": 0.05, "all methods but RPBE": {"on_each_member's_sign": {"agree": 5, "disagree": 2}, "on_each_pair's_order": {"agree": 14, "disagree": 4, "too_close_to_tell": 3}}, "all methods": {"on_each_member's_sign": {"agree": 3, "disagree": 4}, "on_each_pair's_order": {"agree": 13, "disagree": 6, "too_close_to_tell": 2}}, "r²SCAN+rVV10 against rev-vdW-DF2": {"on_each_member's_sign": {"agree": 5, "disagree": 1, "too_close_to_tell": 1}, "on_each_pair's_order": {"agree": 17, "disagree": 3, "too_close_to_tell": 1}, "mean_difference": 0.0443, "mean_absolute_difference_as_percent_of_the_mean_size": 42.6, "mean_absolute_difference_in_changes_between_members_as_percent_of_their_mean_size": 52.1}, "optB88-vdW against rev-vdW-DF2": {"on_each_member's_sign": {"agree": 6, "disagree": 0, "too_close_to_tell": 1}, "on_each_pair's_order": {"agree": 18, "disagree": 1, "too_close_to_tell": 2}, "mean_difference": 0.0371, "mean_absolute_difference_as_percent_of_the_mean_size": 36.3, "mean_absolute_difference_in_changes_between_members_as_percent_of_their_mean_size": 41.8}, "RPBE against rev-vdW-DF2": {"on_each_member's_sign": {"agree": 4, "disagree": 2, "too_close_to_tell": 1}, "on_each_pair's_order": {"agree": 16, "disagree": 4, "too_close_to_tell": 1}, "mean_difference": -0.28, "mean_absolute_difference_as_percent_of_the_mean_size": 100.0, "mean_absolute_difference_in_changes_between_members_as_percent_of_their_mean_size": 56.0}}}, {"quantity": "the barrier, as the rise from the reactants to the highest of them, the top and the products, in eV", "methods_and_checks": ["Plane-wave PAW DFT. rev-vdW-DF2 made the structures and vibrations, from starts that learned potentials proposed, and r²SCAN+rVV10, optB88-vdW and RPBE are single points on those structures. optB88-vdW is close kin to rev-vdW-DF2, so their agreement shows little, and RPBE has no dispersion, so it binds large fragments too weakly. A star marks what is adsorbed. Each fragment is alone in its cell on a clean face, where a film that grows is crowded and rough. Energies are electronic, with no zero-point energy unless they say so. Against 15 barriers of small molecules on Ru, Rh, Ir and NiAl, derived from measurements (three are those of functionals that match molecular beams, one of them RPBE), the mean absolute error was 0.41 eV (46% of the mean size) in rev-vdW-DF2, 0.50 (55%) in r²SCAN+rVV10, 0.35 (39%) in optB88-vdW and 0.16 (18%) in RPBE. On average rev-vdW-DF2 put the 7 from the gas 0.56 eV (77%) too low, the 5 splittings on the surface 0.29 eV (31%) too low and the 3 recombinations 0.28 eV (22%) too high. In rev-vdW-DF2, 29 differences between them of over 0.2 eV (0.87 on average) were 58% off, and 86% had the right sign. So rev-vdW-DF2 missed our pass mark (0.2 eV and 25%, with differences under 50% off and 85% right in sign). RPBE met it. Trends between faces are barely tested. No measured case had a halogen, a precursor or a large ligand, or was on Mo or a silicide. In all 26 whole reactions that were checked against tabulated enthalpies (of metal halides, carbonyls and RuO₄), all four methods put the way from the gaseous precursor to the film too far uphill, by a mean 1.6 to 1.9 eV a molecule (47% to 57% of the mean size). Their spread doesn't show this error, and how it's shared among the steps is unknown."], "members": [{"member": "CoAl(110)", "note": "Al(N(CH3)2)2(EtCp)* has a ring that lies on the slab, and holds its Al by only one carbon, so it's well on the way to splitting. The top has a moment, but r²SCAN+rVV10 would make the whole slab a magnet. So that method ran without spin, and its energy includes rev-vdW-DF2's change with spin, of -0.01 eV.", "rev-vdW-DF2": 0.45, "r²SCAN+rVV10": 0.53, "optB88-vdW": 0.41, "RPBE": 0.11}, {"member": "IrAl(110)", "note": "Al(N(CH3)2)2(EtCp)* has a ring that lies on the slab, and holds its Al by only one carbon, so it's well on the way to splitting.", "rev-vdW-DF2": 0.69, "r²SCAN+rVV10": 0.81, "optB88-vdW": 0.62, "RPBE": 0.6}, {"member": "NiAl(100)", "note": "In DFT a rough band between a minimum of the reactants and one of the products showed no saddle above both, so the top is the highest minimum on it. Al(N(CH3)2)2(EtCp)* has a ring that lies on the slab, and holds its Al by only one carbon, so it's well on the way to splitting. ", "rev-vdW-DF2": 0.52, "r²SCAN+rVV10": 0.44, "optB88-vdW": 0.56, "RPBE": 0.07}, {"member": "NiAl(110)", "rev-vdW-DF2": 0.66, "r²SCAN+rVV10": 0.59, "optB88-vdW": 0.83, "RPBE": 0.71}, {"member": "Ni₂Al₃(10-11)", "note": "Al(N(CH3)2)2(EtCp)* has a ring that lies on the slab, and holds its Al by only one carbon, so it's well on the way to splitting.", "rev-vdW-DF2": 0.52, "r²SCAN+rVV10": 0.43, "optB88-vdW": 0.58, "RPBE": 0.53}, {"member": "RuAl(100)", "note": "Al(N(CH3)2)2(EtCp)* has a ring that lies on the slab, and holds its Al by only one carbon, so it's well on the way to splitting.", "rev-vdW-DF2": 0.52, "r²SCAN+rVV10": 0.63, "optB88-vdW": 0.55, "RPBE": 0.35}, {"member": "RuAl(110)", "note": "Al(N(CH3)2)2(EtCp)* has a ring that lies on the slab, and holds its Al by only one carbon, so it's well on the way to splitting.", "rev-vdW-DF2": 0.77, "r²SCAN+rVV10": 0.69, "optB88-vdW": 0.8, "RPBE": 0.71}], "agreement": {"margin": 0.05, "all methods but RPBE": {"on_each_member's_sign": {"agree": 7, "disagree": 0}, "on_each_pair's_order": {"agree": 11, "disagree": 4, "too_close_to_tell": 6}}, "all methods": {"on_each_member's_sign": {"agree": 7, "disagree": 0}, "on_each_pair's_order": {"agree": 11, "disagree": 5, "too_close_to_tell": 5}}, "r²SCAN+rVV10 against rev-vdW-DF2": {"on_each_member's_sign": {"agree": 7, "disagree": 0}, "on_each_pair's_order": {"agree": 13, "disagree": 3, "too_close_to_tell": 5}, "mean_difference": -0.00143, "mean_absolute_difference_as_percent_of_the_mean_size": 15.3, "mean_absolute_difference_in_changes_between_members_as_percent_of_their_mean_size": 81.3}, "optB88-vdW against rev-vdW-DF2": {"on_each_member's_sign": {"agree": 7, "disagree": 0}, "on_each_pair's_order": {"agree": 15, "disagree": 0, "too_close_to_tell": 6}, "mean_difference": 0.0314, "mean_absolute_difference_as_percent_of_the_mean_size": 10.7, "mean_absolute_difference_in_changes_between_members_as_percent_of_their_mean_size": 64.6}, "RPBE against rev-vdW-DF2": {"on_each_member's_sign": {"agree": 7, "disagree": 0}, "on_each_pair's_order": {"agree": 15, "disagree": 0, "too_close_to_tell": 6}, "mean_difference": -0.15, "mean_absolute_difference_as_percent_of_the_mean_size": 28.3, "mean_absolute_difference_in_changes_between_members_as_percent_of_their_mean_size": 160.4}}}]}